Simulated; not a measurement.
{"formula": "Sr2PdAg2", "space_group": "C2/m", "property": "optical response and colour of a metal", "method": {"name": "r²SCAN", "program": "dft", "known_error": "In our tests on 21 metals, its reflectance near 633 nm missed the measured one by 4 percentage points in the median, but by 19 to 28 in copper, TiN and AuAl₂, and in an earlier test by 38 in VN."}, "notes": ["The spectrum is that of independent particles, without local fields or spin–orbit coupling. The free electrons' damping isn't calculated, but taken as 0.1 eV. The transitions between bands are smeared by 0.1 eV, and their lifetimes, which would smooth peaks and dips, are left out.", "A reflectance is a flat surface's at normal incidence, and the colour is that of its mirror reflection in daylight. They and ε are means over polarisations. The film is free-standing and has that mean ε, and the sunlight is AM1.5G. The sphere is far smaller than the wavelength, and a value for a range is a mean over photon energy.", "r²SCAN puts the filled d bands of Ag too high, so any transitions from them begin too low, in a true metal by some tenths of an eV.", "The lowest plasmon is taken as the first energy at which ε₁ rises through zero with an ε₂ under 2, or under 5 if that zero is sharp. The strongest peak of energy loss can lie far higher. Over 8 eV ε₁ often grazes zero, so the plasmon can be many eV wide, and another zero could have counted. Its energy hasn't been tested against measurement."], "values": {"unscreened_plasma_energy_of_free_electrons_eV": 3.49, "least_unscreened_plasma_energy_over_polarisations_eV": 3.08, "polarisation_of_plasmon_and_onset": "in the direction in which the crystal conducts best", "lowest_plasmon_eV": 8.12, "interband_onset_eV": null, "reflectance_percent": {"450 nm": 46, "550 nm": 55, "633 nm": 53, "650 nm": 54}, "permittivity_at_633_nm": {"ε1": -3.4, "ε2": 12}, "interband_ε2": {"0.5 eV": 54, "0.75 eV": 30, "1 eV": 21, "1.25 eV": 15, "1.5 eV": 15, "2 eV": 12, "3 eV": 6.5, "5 eV": 2.6}, "plasmonic_quality_−ε1/ε2_at_633_nm": 0.28, "colour_CIELAB": {"L*": 78, "a*": -3, "b*": 7, "C*": 8}, "sunlight_absorbed_by_an_opaque_piece_percent": 43, "daylight_through_a_10_nm_film_percent": 39, "width_of_hyperbolic_range_eV": 0.0, "absorption_of_a_small_sphere_in_water_um2_per_um3": {"400 to 700 nm": 31, "700 to 1350 nm": 8.2}, "mean_interband_ε2_from_800_to_2500_nm": 25}, "structure": {"cell": {"a": 11.273, "b": 4.545, "c": 11.751, "beta": 116.51}, "sites": [["Sr", "4i", 0.0273, 0, 0.3476], ["Sr", "4i", 0.1994, 0, 0.1243], ["Pd", "4i", 0.2804, 0, 0.669], ["Ag", "4i", 0.359, 0, 0.4399], ["Ag", "4i", 0.4844, 0, 0.112]], "relaxed_in": "r²SCAN", "starting_structure": "a calculated one from the Alexandria database"}, "ground_state": {"method": "r²SCAN", "program": "dft", "energy_above_hull_meV_per_atom": 38, "magnetic_order": "none"}, "notes_on_the_results": {"notes": ["The free electrons' plasma energy is 3.49 eV (4.1 nearly perpendicular to the ab plane, 3.2 along b and 3.1 at 7° from a). The plasmon is given for light polarised in the direction in which the crystal conducts best. That polarisation's ε₁ first rises through zero at 5.29 eV, but with an ε₂ of 2.2 that is too damped to count as a plasmon. With such a loss a zero counts only if its width is under a fifth of its energy, and this one's width is 3.54 eV. The lowest zero that is sharp, or has little loss, is the plasmon at 8.12 eV.", "For light polarised in the direction in which the crystal conducts best, the ε₂ of the transitions between bands is already over 1 at 0.3 eV, the lowest energy that is looked at, so no onset is given. A clear window, in which it stays under 1 just above the plasmon, is looked for only where the plasmon lies under 5 eV.", "At 633 nm, by axis, ε is −6.5 + 10i at 49° from a, −3.5 + 12i along b and 0.02 + 14i at 23° from c. Depending on the polarisation, the reflectance runs from 48 to 59%, a contrast of 11 points.", "Between 0.5 and 5 eV, a small sphere of it in water absorbs with its most prominent peak at 4.20 eV, where its cross-section for each volume is 104 μm² per μm³ and ε is −1.9 + 3.1i for the polarisation that absorbs most. The sphere's plasmon needs ε₁ near −3.5 and a small ε₂.", "From 4.95 eV to 5.83 eV, ε₁ is negative for one polarisation and positive for another, and that is the widest of several such stretches. But to count as hyperbolic it has to be larger in size than ε₂ in both, and no such range is 0.05 eV wide. Within that stretch it comes nearest at 5.34 eV, where ε is −0.37 + 2.6i at 10° from a and 0.37 + 2.7i along b."]}, "run_times": {"this_property": ["r²SCAN single point with independent-particle optics (10 atoms, 240 k-points, 120-point k-mesh for the optics, 181 bands, k·p interpolation between the k-points): 70 s on 16 vCPUs (AMD EPYC)."]}}